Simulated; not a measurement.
{"formula": "CaAl4O7", "space_group": "C2/c", "property": "point defect", "of": {"defect": "Mg on Al's site", "site": ["Al", "8f", 0.1204, 0.4405, 0.7442]}, "method": {"name": "r²SCAN supercell at one k-point, searched from several starting structures in PBEsol, corrected for its size, and set against HSE06's band edges", "program": "VASP 6.6.1, with our DFT code for the band edges and the permittivity, and pydefect 0.10.1 for the correction", "known_error": "Twenty-four acceptors' levels were 0.26 eV from measured ones on average, and mostly too deep, and localised holes were up to 0.8 eV too deep; formation energies were 0.5 eV off for Schottky and Frenkel pairs, nearly all in halides, and a like calculation of neutral oxygen vacancies was 0.8 eV off."}, "notes": ["Charges from +1 to −1 were calculated, in a supercell of 96 atoms whose images lie 10.4 Å apart. There, at one mean-value k-point, away from Γ, VASP relaxed nine defect structures with PBEsol, and then, with r²SCAN, the best at each charge that the defect held. A relaxation stops, often at its first step in the second functional, once it is predicted to gain under 4 meV more in the first or 8 meV in the second, and that gain is counted. One that runs out of steps may have up to 50 meV left. The size correction (after Kumagai and Oba) uses a static permittivity of 6.2 to 13.5 by axis. Of two sites it is on the one that is lowest at a charge of −1, by 0.42 eV in PBEsol. Its other charges were started only there, and on another site its levels may differ.", "The remaining notes are on the crystal's structure and ground state.", "The gap in r²SCAN is typically 20 to 30% too narrow, by our tests."], "caution": "Some of these results are doubtful; see the notes after them.", "structure": {"cell": {"a": 12.855, "b": 8.876, "c": 5.449, "beta": 106.51}, "sites": [["Ca", "4e", 0, 0.1937, 0.25], ["Al", "8f", 0.1204, 0.4405, 0.7442], ["Al", "8f", 0.1632, 0.0861, 0.8038], ["O", "4e", 0, 0.4681, 0.25], ["O", "8f", 0.1152, 0.0532, 0.0689], ["O", "8f", 0.1185, 0.2549, 0.6489], ["O", "8f", 0.1929, 0.4436, 0.0808]], "relaxed_in": "r²SCAN", "starting_structure": "a measured one from the Crystallography Open Database"}, "values": {"host_band_gap_eV": 5.83, "stable_charges": [0, -1], "further_charges_may_be_stable": true, "transition_levels": [{"charges": "0/-1", "above_valence_band_eV": 1.87, "below_conduction_band_eV": 3.95, "kind": "hole localised at the defect"}], "formation_energy_with_fermi_level_at_valence_band_top_eV": {"0": 1.7, "-1": 3.57}, "formation_energy_with_fermi_level_in_mid_gap_eV": 0.66, "growth_for_these_energies": {"favours_the_defect": "most", "chemical_potentials_from_elements_at_0_K_eV": {"Mg": -5.14, "Al": -6.62}, "in_equilibrium_with": ["O₂ gas at 1000 K and 1 bar", "solid CaAl₂O₄ from the Materials Project", "solid MgAl₂O₄ from the Materials Project"]}, "unpaired_electrons": {"0": 1, "-1": 0}, "capture_of_a_carrier": {"charge_before": 0, "captures": "electron", "zero_phonon_line_eV": 3.95, "relaxation_energy_eV": 1.64, "mean_phonon_energy_meV": 66, "huang_rhys_factor": 25.0, "classical_barrier_to_nonradiative_capture_eV": 0.82, "emission_peak_if_radiative_eV": 2.32, "emission_width_at_300_K_eV": 0.84}}, "ground_state": {"method": "r²SCAN", "program": "our DFT code", "energy_above_hull_meV_per_atom": 3, "magnetic_order": "none"}, "notes_on_the_results": {"notes": ["Aligned by the mean electrostatic potential, HSE06's valence-band top lies 0.83 eV below r²SCAN's, and its conduction-band bottom 0.22 eV above r²SCAN's, whose gap is 4.78 eV with the supercell's settings. Unless it is said below, a deep level stays put while those edges move, so its depth changes by that edge's shift.", "At the level (0/−1) the hole is localised on a single O (one with 2 Al, 1 Ca and 1 Mg neighbours). Its energy is taken from the orbital that it empties, in the distorted cell with that orbital filled, since r²SCAN would spread it out, and moves with the valence-band top from r²SCAN to HSE06. It isn't known whether the defect can turn positive, since no starting structure put a second hole into the first one's distortion.", "At a charge of −1, it has 4 O at 1.87 to 1.96 Å, where Al had 4 O at 1.73 to 1.81 Å. At a charge of 0 the defect has the localised hole. 71% of its orbital is on one O, with 19% on another O nearby. The first O's 2 bonds to Al, of 1.75 to 2.10 Å, lengthen by between 0.03 and 0.72 Å, its bond to Mg, of 1.95 Å, lengthens by 0.04 Å, and its bond to Ca, of 2.35 Å, lengthens by 0.14 Å. The O moves 0.52 Å relative to those neighbours.", "These energies put the crystal 3 meV per atom above its competing phases of other formulas, which is within the functional's error, so it is taken as level with them, which narrows the chemical potentials' range or fixes them.", "At a charge of 0 the defect can capture an electron from the conduction-band bottom, which frees 3.95 eV. The atoms then move, by 3.8 amu^½ Å in mass-weighted distance, and give 1.64 eV to phonons, so the emission peaks at 2.32 eV. Of that relaxation, 0.44 eV is the correction for the cell's size, mostly for the ions' polarisation beyond it. The motion and its forces are only those within the cell. By the forces that set off that motion, the phonons' mean energy is 66 meV, and so the Huang–Rhys factor is 25. That makes the band 0.77 eV wide at half its height in the cold, and 0.84 eV at 300 K. The two states' parabolas cross 0.82 eV up, which is the classical barrier to capture without light. Any error in HSE06's gap passes into these energies. Stiff modes rule the phonons' mean energy, so the Huang–Rhys factor is a lower bound. In our tests in GaN, this method's emission peaks were 0.15 to 0.9 eV too low.", "By this method a hole also traps itself in the perfect crystal, by 0.94 eV, so no more than the rest of its depth binds it to the defect.", "With the Fermi level at the valence-band top, the formation energy is 3.14 eV at a charge of +1. By these runs that charge is never stable, and in a larger cell the defect may not keep it.", "O₂ is taken as no richer than at 1000 K and 1 bar, and all else is at 0 K. With the Fermi level less than 2.25 eV below the conduction-band bottom its energy is below zero, so it would form until it had pushed the Fermi level back.", "Only the nearest neighbours are listed, so longer bonds may be left out. HSE06 often makes so wide a gap too narrow, by a few tenths of an eV or, in the widest, by over 2 eV, so levels may lie further from one edge or both than is given, and one just inside the true gap may be missed. The edges' error also passes into the formation energies of charged states, and of those with a shallow or localised carrier."]}, "run_times": {"this_property": ["Our DFT code, r²SCAN single point (24 atoms, 36 k-points): 13 s on 4 vCPUs (AMD EPYC).", "Our DFT code, HSE06 single point (24 atoms, 30 k-points): 58 s on 16 vCPUs (AMD EPYC).", "Our DFT code, r²SCAN single point with band energies (24 atoms, 60 k-points, bands at 4 k-points): 16 s on 4 vCPUs (AMD EPYC).", "Our DFT code, r²SCAN DFPT Γ-point phonons, permittivity and Born charges with their ground state (24 atoms, 36 k-points, further k-points of its own for the field's response): 36 s on 16 vCPUs (AMD EPYC).", "pydefect, finite-size charge corrections, 17 runs: 2 to 8 s each on 4 vCPUs, summing to 55 s.", "Its runs, timed or not, include those on the perfect crystal, and any on an element, but not those behind its hull of competing phases."]}}